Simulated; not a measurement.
{"formula": "Cs2Mg2BiP", "space_group": "P4mm", "property": "spin–orbit splittings at the band edges", "method": {"name": "r²SCAN with spin–orbit coupling", "program": "dft", "known_error": "In our tests on 11 semiconductors with no atom heavier than tellurium, r²SCAN's split-off energies were typically 5% under the measured ones (in Carrier and Wei, arXiv:cond-mat/0403409), while its gaps are usually too narrow, and its spin splittings have had only one test against measurement (Sakano et al., arXiv:1205.3005)."}, "notes": ["The bands, and so the gap, were made self-consistent with spin–orbit coupling, with no atom moved.", "The remaining notes are on the crystal's structure and ground state.", "Without spin–orbit coupling, the gap in r²SCAN+rVV10 of a compound of Pb, Bi or Po can be far wider than the real one, as it is in PbTe and Bi₂Te₃.", "With spin–orbit coupling a gap in r²SCAN+rVV10 is usually too narrow, so it needn't be nearer the real one than the gap without."], "values": {"r²SCAN_gap_without_the_coupling_eV": 1.13, "r²SCAN_gap_with_the_coupling_eV": 0.69, "valence_top_at": "Z", "conduction_bottom_at": "Γ", "valence_spin_splitting_meV": 0, "valence_spin_splitting_coefficient_α_eV_Å": "under 0.05", "conduction_spin_splitting_meV": 0, "conduction_spin_splitting_coefficient_α_eV_Å": "under 0.05"}, "structure": {"cell": {"a": 4.736, "c": 8.729}, "sites": [["Cs", "1a", 0, 0, 0], ["Cs", "1b", 0.5, 0.5, 0.2756], ["Mg", "2c", 0.5, 0, 0.663], ["Bi", "1a", 0, 0, 0.466], ["P", "1b", 0.5, 0.5, 0.8147]], "relaxed_in": "r²SCAN+rVV10", "starting_structure": "a calculated one from the Open Quantum Materials Database"}, "ground_state": {"method": "r²SCAN+rVV10", "program": "dft", "energy_above_hull_meV_per_atom": 43, "magnetic_order": "none"}, "notes_on_the_results": {"notes": ["Without the coupling, neither edge is a threefold level that lies clear of the other bands, so no split-off energy is given.", "Spins at the valence edge: the band's two branches lie within 1 meV of each other. Near Z they have no splitting that is linear in k, or one with a coefficient under 0.05 eV Å. The fit gives about 0.023, which is too small to be resolved here.", "Spins at the conduction edge: the band's two branches lie within 1 meV of each other. Near Γ they have no splitting that is linear in k, or one with a coefficient under 0.05 eV Å. The fit gives about 0.022, which is too small to be resolved here."]}, "run_times": {"this_property": ["r²SCAN single point, 2 runs (6 atoms): 8 s (75 k-points) and 11 s (192 k-points) on 4 vCPUs (Intel Xeon).", "r²SCAN single point with band energies, 2 runs (6 atoms, 75 k-points): 10 s (bands at 12 k-points) and 17 s (bands at 59 k-points) on 4 vCPUs (Intel Xeon).", "r²SCAN+SOC single point with band energies (6 atoms, 75 k-points, with a search for the band edges over many further k-points): 21 s on 16 vCPUs (Intel Xeon).", "Together these used 8.7 vCPU-minutes."]}}